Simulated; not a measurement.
{"formula": "ZrFeIrAl", "space_group": "F-43m", "property": "Mössbauer parameters", "of": {"nucleus": "57Fe"}, "method": {"name": "r²SCAN", "program": "dft", "known_error": "In our tests its isomer shifts missed 37 measured ones by 0.07 mm/s on average, and its splittings were typically a quarter off, but far more in FeSi, FeP and FeSe and where d orbitals are nearly degenerate."}, "notes": ["The parameters are for atoms at rest. Velocities are for the γ ray of 14.41 keV.", "The isomer shift is against α-iron, at room temperature, from the density at the nucleus by a straight line that is fitted to the measured shifts of 37 sites.", "The values leave out spin–orbit coupling.", "The remaining notes are on the crystal's structure and ground state.", "r²SCAN puts the magnetic metals Cr, Fe and Co too low in energy beside many of their compounds, so one that has been made can seem unstable, most of all where that element is among its competing phases.", "In an intermetallic compound, boride, carbide or silicide of a transition metal, the gap in r²SCAN can be too wide as well as too narrow."], "values": {"sites": {"Fe": {"isomer_shift_mm_per_s": 0.34, "quadrupole_splitting_mm_per_s": 0}}}, "structure": {"cell": {"a": 6.183}, "sites": [["Zr", "4a", 0, 0, 0], ["Fe", "4c", 0.25, 0.25, 0.25], ["Ir", "4d", 0.75, 0.75, 0.75], ["Al", "4b", 0.5, 0.5, 0.5]], "relaxed_in": "r²SCAN", "starting_structure": "a calculated one from the Open Quantum Materials Database"}, "ground_state": {"method": "r²SCAN", "program": "dft", "energy_above_hull_meV_per_atom": 122, "magnetic_order": "none"}, "notes_on_the_results": {"notes": ["By Löwdin's projections, Fe's d orbitals hold 7.03 electrons. These counts move charge from anions to cations, so they compare only between sites with like neighbours, and to about 0.03 electron."]}, "run_times": {"this_property": ["r²SCAN single point with electric field gradients (4 atoms, 9×9×9 k-mesh): 6 s on 4 vCPUs (AMD EPYC).", "r²SCAN single point (4 atoms, 9×9×9 k-mesh): 5 s on 4 vCPUs (AMD EPYC).", "Together these used 44 vCPU-seconds."]}}